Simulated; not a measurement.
{"formula": "SrPdO3", "space_group": "Pnma", "property": "orbital make-up of the electronic states", "method": {"name": "r²SCAN, with Löwdin's projections of the states", "program": "our DFT code", "known_error": "In our tests on 61 crystals, our DFT code and VASP agreed within 0.05 eV on a centre and 1 point on a share nine times in ten, but another choice of orbitals often changes a share by 10 to 60% of itself, and typically moves a centre by 0.1 eV, or by 0.3 for an early metal's d and 0.7 for a metal's p."}, "notes": ["Our DFT code projects the states on free atoms' orbitals, made orthogonal by Löwdin's method, and our own script averages over energy, so counts and shares are approximate.", "A shell's centre is the mean energy of the middle 80% of its filled states, over all its element's atoms, and its marks are the means around their 10% and 90% points. Its count includes its share of the bonds, so a formally empty shell has one too.", "What a shell has below the lowest energy that is counted, as in the 2s bands of N, O and F, is left out, so its count can be short.", "Energies are from the valence-band top, and states are counted down to −12 eV. A shell may have gaps between its marks, so its centre is a mean and needn't be a level. Weight in a distant band can pull a mark far out, and the centre too.", "The shares of the highest filled and the lowest empty state are means over any states that are degenerate with them. Those within 0.3 eV can differ, since a flatter band nearby can outweigh that state.", "The rest of the states lies in shells that aren't named, such as most elements' outer s, or in no orbital, as between the atoms. Most metals' empty p shells aren't projected on, so their neighbours' counts and shares take in part of that weight.", "The empty d shell of Sr is projected on for the shares, and not for the counts.", "The d shell of Sr is wide enough to take in part of the neighbours' states, so its weight in the filled states can be too high."], "caution": "The crystal's structure or ground state is in some doubt; see the notes after the results.", "structure": {"cell": {"a": 5.595, "b": 7.906, "c": 5.59}, "sites": [["Sr", "4c", 0.0442, 0.25, 0.4918], ["Pd", "4a", 0, 0, 0], ["O", "4c", 0.4896, 0.25, 0.5783], ["O", "8d", 0.2059, 0.5393, 0.7051]], "relaxed_in": "r²SCAN", "starting_structure": "a calculated one from the Open Quantum Materials Database"}, "values": {"filled_shells": {"Pd 4d": {"electrons_per_atom": 7.9, "centre_eV": -3.73, "lower_mark_eV": -6.0, "upper_mark_eV": -0.5}, "O 2p": {"electrons_per_atom": 5.0, "centre_eV": -2.37, "lower_mark_eV": -5.4, "upper_mark_eV": -0.4}}, "shares_within_0.3_eV_of_the_valence_band_top_percent": {"O 2p": 63, "Pd 4d": 32, "Sr 4d": 3, "the rest": 3}, "shares_within_0.3_eV_of_the_conduction_band_bottom_percent": {"O 2p": 48, "Pd 4d": 43, "Sr 4d": 2, "the rest": 7}, "shares_of_the_highest_filled_state_percent": {"O 2p": 67, "Pd 4d": 29, "Sr 4d": 2, "the rest": 2}, "shares_of_the_lowest_empty_state_percent": {"O 2p": 46, "Pd 4d": 44, "Sr 4d": 4, "the rest": 6}}, "ground_state": {"method": "r²SCAN", "program": "our DFT code", "energy_above_hull_meV_per_atom": 43, "magnetic_order": "none"}, "notes_on_the_results": {"notes": ["The remaining notes are on the crystal's structure and ground state.", "Another structure of this formula, one from OQMD in space group C222_1, lies 34 meV per atom below the crystal.", "In r²SCAN, a gap as narrow as this crystal's is often half the real one, or less."]}, "run_times": {"this_property": ["Our DFT code, r²SCAN single point with density of states, 2 runs (20 atoms, 144 k-points, 700-point k-mesh for the density of states): 32 to 39 s each on 16 vCPUs (AMD EPYC).", "Of these, the runs added for the analysis of the shells (methods run: r²SCAN) used 8.5 vCPU-minutes.", "Of these, the runs added for the analysis of the band edges (methods run: r²SCAN) used 10 vCPU-minutes.", "A calculation may also rest on runs that weren't added for it."]}}